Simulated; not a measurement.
{"formula": "MoFeP", "space_group": "P-62m", "property": "relaxed structure and formation energy", "method": {"name": "r²SCAN", "program": "dft", "known_error": "On magnetic metals in our tests, it missed measured formation enthalpies by 0.08 eV per atom and volumes by 2% on average. Its competing phases and elements may have used any of our builds. Put on one zero, their energies agreed within 0.13 meV per atom in nine of ten, but about one magnetic run in fifty ended in another state."}, "notes": ["A learned potential took the relaxation's first steps, and DFT finished it. No distortion of lower symmetry was looked for, except any that an order of spins or orbitals brings, so the crystal may be unstable against one.", "The hull is built from a list of measured and predicted phases of these elements, in the same method. Most of those were relaxed by a learned potential and then loosely by DFT, which in a few left the potential's cell as it was.", "In our tests the cohesive energies of 22 transition metals missed by 0.4 eV per atom on average, and a compound carries its elements' errors in proportion.", "The states at the Fermi level are averaged over about 0.1 eV.", "A label such as P1 counts that element's sites, in the structure's order.", "The formation energy is relative to bcc Mo, ferromagnetic bcc Fe and black P (measured enthalpies usually start from red P or else from white P, which lies higher).", "r²SCAN puts the magnetic metals Cr, Fe and Co too low in energy beside many of their compounds, so one that has been made can seem unstable, most of all where that element is among its competing phases. In our tests, the formation energies of CoSb, Co₂P, Zr₂Co, HfCo₂, FeGe, FeSi and Cr₃Si lay about 0.1 to 0.2 eV per atom above measured ones, but those of Pt's alloys with Cr or Fe (CrPt₃, FePt, FePt₃ and Fe₃Pt) lay about as far below.", "r²SCAN can give a metal moments that are too large, or that the real one lacks, and can choose the wrong order."], "caution": "Some of these results are doubtful; see the notes after them.", "structure": {"cell": {"a": 5.81, "c": 3.758}, "sites": [["Mo", "3f", 0.4186, 0, 0], ["Fe", "3g", 0.751, 0, 0.5], ["P", "1a", 0, 0, 0], ["P", "2d", "1/3", "2/3", 0.5]], "relaxed_in": "r²SCAN", "before_relaxation": {"source": "a calculated one from the Open Quantum Materials Database", "space_group": "P-62m", "cell": {"a": 5.806, "c": 3.741}, "sites": [["Mo", "3f", 0.4133, 0, 0], ["Fe", "3g", 0.7476, 0, 0.5], ["P", "1a", 0, 0, 0], ["P", "2d", "1/3", "2/3", 0.5]]}}, "values": {"formation_energy_eV_per_atom": -0.433, "energy_above_hull_meV_per_atom": 39, "cohesive_energy_eV_per_atom": 4.99, "band_gap_eV": 0.0, "states_at_fermi_level_per_eV_per_atom": 0.73, "unenhanced_sommerfeld_coefficient_mJ_per_K2_per_mol_of_atoms": 1.73, "density_g_per_cm3": 8.29, "volume_Å3_per_atom": 12.21, "magnetic_order": "antiferromagnetic", "kind_of_order_is_decided_in_this_method": true, "net_moment_μB_per_formula_unit": 0.0, "dimensions_of_bonding": 3, "is_polar": false, "nearest_neighbours_Å": {"Fe–P": 2.22, "Mo–P": 2.43}, "neighbours": {"Mo": "5 P (1 at 2.43 and 4 at 2.56 Å), 6 Fe (2 at 2.69 and 4 at 2.83 Å) and 4 Mo at 3.02 Å [1 more P at 3.38 Å]", "Fe": "4 P (2 at 2.22 and 2 at 2.37 Å), 2 Fe at 2.51 Å and 6 Mo (2 at 2.69 and 4 at 2.83 Å) [FeP₄ tetrahedron, angles 98 to 114°]", "P1": "6 Fe at 2.37 Å and 3 Mo at 2.43 Å", "P2": "3 Fe at 2.22 Å and 6 Mo at 2.56 Å [PFe₃Mo₆ tricapped trigonal prism]"}, "lowest_mixture_of_other_formulas": [{"formula": "MoP", "space_group": "P-6m2", "share_of_atoms": 0.667, "formation_energy_eV_per_atom": -0.709, "structure_is_from": "the Materials Project"}, {"formula": "Fe", "share_of_atoms": 0.333}], "energy_above_that_mixture_meV_per_atom": 39}, "notes_on_the_results": {"notes": ["Through its 5 P, Mo shares edges with 6 Mo and 6 Fe, and corners with 10 Mo (Mo–P–Mo 120 to 140°) and 6 Fe. Through its 4 P, Fe shares edges with 6 Mo and 2 Fe, and corners with 6 Mo and 10 Fe (Fe–P–Fe 105 to 144°).", "Another structure of this formula, one from the Materials Project in space group Pnma, lies 23 meV per atom below the crystal. That structure has a formation energy of −0.457 eV per atom and 11.9 Å³ per atom, and is listed with 12 atoms in its primitive cell. On its own mesh of k-points, that structure's gap is zero in r²SCAN (a full calculation may find another magnetic order, and a gap that differs by about 1 eV). The Materials Project or the COD lists a sample in that space group.", "The relaxed crystal is itself among the listed phases, one built by analogy with a form of MoNiP.", "A non-collinear magnetic order, of which none was calculated, is likely to be lower.", "In its magnetic order, a distortion strains the crystal by up to 0.5% and shifts atoms by up to 0.02 Å, which is averaged out in the structure that is given."]}, "run_times": {"relaxation_and_ground_state": ["The learned potential PET-OMat, first guess at the structure, which DFT may not use (9 atoms): 12 s on 4 vCPUs (AMD EPYC).", "r²SCAN single point, 13 runs: from 9 s (9 atoms, 360 k-points, light settings) to 42 s (9 atoms, 360 k-points, spin-polarised, light settings) on 4 vCPUs (Intel Xeon), summing to 5.6 min.", "r²SCAN single point, 11 runs (18 atoms, spin-polarised): from 13 s (162 k-points, light settings) to 34 s (180 k-points, light settings) on 16 vCPUs, summing to 4.2 min.", "r²SCAN relaxation, 5 runs (spin-polarised): from 16 s (9 atoms, 490 k-points, 6 steps) to 64 s (18 atoms, 144 k-points, 7 steps) on 16 vCPUs (Intel Xeon), summing to 2.5 min.", "r²SCAN single point with band energies (18 atoms, 420 k-points, bands at 197 k-points, spin-polarised): 78 s on 16 vCPUs (Intel Xeon).", "Together these used 2.5 vCPU-hours."]}}